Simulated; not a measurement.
{"formula": "NiSnF4", "space_group": "C2/c", "property": "effective masses", "method": {"name": "r²SCAN+U without spin–orbit coupling or phonons, as the bare bands' conductivity masses, averaged over each edge's carriers at 300 K", "program": "The DFT code and BoltzTraP2 26.3.1"}, "notes": ["A carrier's mass is the harmonic mean over directions.", "The distance to the next band is the least at one k-point, among the states within 0.1 eV of the edge.", "The masses are averaged over magnetic domains.", "Spin–orbit coupling on its heavy atoms can change the masses markedly.", "The moments are held in their order, which a real crystal may have lost at 300 K. Another order, even of nearly the same energy, can halve or double a heavy mass.", "These masses can depend strongly on the U, and with the same U two codes differed by a quarter in one of our tests. Real carriers in such a crystal may hop as small polarons, which are left out.", "The remaining notes are on the crystal's structure and ground state.", "In our tests on five chlorides and bromides, the gap in r²SCAN with a U was up to 1.5 eV too narrow. We have tested no fluoride, whose gap may be several eV too narrow.", "r²SCAN+U can choose the wrong magnetic order, or give one to a crystal that really has none."], "caution": "Some of these results are doubtful; see the notes after them.", "values": {"electron_mass_mₑ": 1.2, "electron_masses_by_direction_mₑ": {"at 16° from [101]": 0.85, "at 8° from [10−1]": 1.5, "along b": 1.7}, "electron_mass_within_layers_mₑ": 1.1, "electron_density_of_states_mass_mₑ": 1.8, "effective_density_of_conduction_states_at_300_K_per_cm3": 6.1e+19, "distance_to_the_next_conduction_band_of_its_spin_eV": 0.08, "hole_mass_mₑ": 5.2, "hole_masses_by_direction_mₑ": {"at 9° from the normal to the ab plane": 3.9, "along b": 4.2, "at 9° from a": 13}, "hole_mass_within_layers_mₑ": 6.0, "hole_density_of_states_mass_mₑ": 6.6, "effective_density_of_valence_states_at_300_K_per_cm3": 4.3e+20, "distance_to_the_next_valence_band_of_its_spin_eV": 0.01}, "structure": {"cell": {"a": 6.77, "b": 10.074, "c": 5.892, "beta": 109.81}, "sites": [["Ni", "4e", 0, -0.0063, 0.25], ["Sn", "4e", 0, 0.6248, 0.25], ["F", "8f", 0.0255, 0.1315, 0.0197], ["F", "8f", 0.1805, 0.5248, 0.6394]], "relaxed_in": "r²SCAN+U (U = 2.4 eV on Ni)", "starting_structure": "a calculated one from the Alexandria database"}, "ground_state": {"method": "r²SCAN+U", "program": "dft", "energy_above_hull_meV_per_atom": 80, "magnetic_order": "antiferromagnetic", "kind_of_order_is_decided_in_this_method": false}, "notes_on_the_results": {"notes": ["The magnetic cell is twice as large as the crystal's primitive cell. That folds the bands, so the next band can be the same one, brought from another wavevector.", "The remaining notes are on the crystal's structure and ground state.", "The crystal's relaxation moved far from the starting structure.", "Another structure of this formula, one from Alexandria in space group P-1, lies 58 meV per atom below the crystal.", "The magnetic order is undecided, since the lowest states are too close to rank with confidence."], "on_the_method": {"known_error": "We have no test on magnets or on bands as narrow as its holes', whose masses depend strongly on the functional and the U, and whose real carriers often hop as small polarons."}}, "run_times": {"this_property": ["r²SCAN+U single point with band energies, 6 runs (24 atoms, 126 k-points, spin-polarised): from 16 s (bands at 2 k-points) to 93 s (bands at 320 k-points) on 16 vCPUs, summing to 6.0 min.", "BoltzTraP2, band interpolation and Boltzmann transport (24 atoms, 16 bands, 578 irreducible k-points): 7 s on 4 vCPUs (AMD EPYC).", "Together these used 96 vCPU-minutes."]}}